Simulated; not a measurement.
{"material": "amorphous SiO₂/largely crystalline HfO₂ with an oxide layer of 75% Ti and 25% Eu", "family": "dipole layers between amorphous silica and largely crystalline hafnia", "design": {"dopant": "Eu", "codopant": "Ti", "share": 75}, "added_cations_1e14_per_cm2": {"Eu": 1.81, "Ti": 5.44}, "method": "Learned potentials made this structure. NEP89 quenched the two films, and PET-MAD relaxed them, and then, with every mass set to 25 u, melted the middle of the stack at 5000 K, held it at 3200 K for 4.5 ps, cooled it to 1400 K in 9 ps and then to 100 K, and relaxed it. r²SCAN in VASP at 420 eV (PAW, Γ point, dipole correction) then relaxed it for up to 12 steps, towards 0.12 eV/Å. Atoms tagged 0 stayed where the potentials put them, and those tagged 2 moved as one body. A threshold shift is the vacuum step of a blank, which is the same stack with a layer of HfO₂, less this stack's. The learned potential is poor for open 4f shells, so it melted Y in place of Eu, and only the DFT relaxation tells the two apart. There Eu is trivalent, with its 4f electrons held in the core, so their levels are left out of the gap. Our DFT code has no PAW file of Eu, Gd or Yb with 4f in the core, so VASP calculated these cells. The undoped ones are our DFT code's.", "check_against_measurements": {"summary": "This method missed its check against measured shifts twice. At first, against the stack with no layer, only three of La, Al, Y, Mg and Sc had the right sign, where four were asked. The blank was brought in after that, and Ti, Ta, Sr and three lanthanides were tried, the last with Y standing in for them in the melt. Differences between layers were then 0.32 V off (root mean square), where 0.25 was allowed and predicting no change gives 0.44. Against the blank, ten of the 11 shifts were too negative, and two of the three measured as positive weren't reproduced. The most negative shift was about twice the largest reported for it, and for the four new elements with negative measured shifts, differences were no better than predicting none. So the check supports a large change's direction, and not its size. Most measured doses are unknown, and two values are inferred from abstracts. The other elements, and the gap, thickness and energy, are unchecked.", "properties": {"threshold shift": {"bar": "missed, with differences between layers 0.32 V off, where 0.25 was allowed and predicting no change gives 0.44, and two of three measured positive shifts not reproduced", "least_change_taken_as_resolved": "0.75 V"}}}, "limits": "There is no silicon channel, gate metal or fixed charge, and the layer was put at the interface by hand. The potentials have no explicit long-range electrostatics. PET-MAD's energies favour large dipoles more than r²SCAN's do, so it probably exaggerates differences between layers. The slab's free faces can set its gap. The melt's height is fixed by an assumed volume for each oxide, which the added thickness mostly repeats.", "zero_of_the_shifts": "The blank only adds HfO₂ to HfO₂, which should shift nothing, yet its vacuum step lies 0.26 ± 0.05 V from that of the stack with no layer, for an unknown cause. So the zero of these shifts is unsure by about that much, and those from the blank were mostly more negative than the measured ones. This layer's mean shift is negative from the blank and positive from the stack with no layer, so the calculation doesn't show which way it moves a threshold.", "cells": 125, "threshold_shift_V": {"mean": -0.197, "standard_error": 0.057}, "added_thickness_angstrom": {"mean": 2.542, "standard_error": 0.023}, "slab_gap_r2SCAN_plus_HSE06_opening_eV": {"mean": 4.167, "standard_error": 0.037}, "energy_per_cation_from_crystalline_oxide_eV": {"mean": 0.084, "standard_error": 0.034}, "single_cells_shifts_V": [0.26, 0.01, -1.02, -0.77, -0.12, 0.08, -0.47, -1.1, -1.59, 0.09, -1.07, -0.25, 0.36, -0.52, 0.28, 1.09, -0.05, -1.0, 0.21, -0.46, -0.03, -0.39, -0.87, 0.34, -1.71, -0.29, -0.07, -0.86, 0.59, -0.25, -0.75, -0.83, -0.33, 0.6, -1.2, -1.11, 0.16, -0.25, -0.08, 1.21, 1.54, -0.81, -0.35, 0.07, -0.18, -0.12, 0.1, 0.84, 0.27, 0.11, -0.03, 0.42, 0.4, 0.43, 0.2, -0.76, -0.06, -0.4, -0.52, 0.23, -0.75, -0.25, -0.74, -1.07, 0.26, 0.09, 0.12, -0.88, -0.65, -0.2, -0.49, 1.15, -0.74, 0.01, -0.15, -0.92, 0.12, -0.93, -0.83, -0.44, 0.25, 0.48, -0.35, -0.89, -1.06, -0.66, -1.04, -0.37, 0.95, 0.53, 1.01, 0.19, 0.74, -1.25, -1.38, -0.47, -1.4, 0.43, -0.58, -0.48, -0.01, -0.54, 1.83, -0.37, 0.45, 0.42, 0.44, -0.4, 0.17, 0.02, -0.51, -0.26, -0.79, -1.01, -0.04, -0.22, -0.17, 0.5, -0.29, -0.08, -0.0, -0.16, 0.41, -0.4, -0.27], "report": "Means over 125 cells, each ± its standard error. Learned potentials melted, quenched and relaxed them, and r²SCAN relaxed their middles further.\nLeft out: 3 because the gap was under 0.2 eV.\nThreshold shift from the blank: −0.20 ± 0.06 V. Single cells scatter by 0.64 V, with quartiles of −0.66, −0.20 and +0.20 V.\nThat is a dipole of −0.07 ± 0.02 D for each added cation, counted positive where the hafnia's side is positive.\nFrom the stack with no layer, the shift would be +0.06 ± 0.07 V. The check against measurements didn't settle which zero is better. The two zeros give opposite signs here.\nFormal ionic charges on the same atoms, with no electronic screening, would give −0.71 ± 0.28 V from the blank.\nNo measured shift was compared for Eu.\nMeasured with Ti alone, in other stacks: about +0.25 V for 1 nm of its oxide (Maeng et al., Applied Physics Letters 96, 082905, 2010).\nEu: effective coordination number 5.4, with Eu–O bonds of 2.31 Å. Of its oxygens, 34% also bind Si and 58% Hf. Its depths have a standard deviation of 1.8 Å.\nTi: effective coordination number 4.4, with Ti–O bonds of 1.88 Å. Of its oxygens, 33% also bind Si and 56% Hf. Its depths have a standard deviation of 1.9 Å.\nAgainst the stack with no layer, Si–O–Si bridges change by −1.8 ± 0.2 a cell, and oxygens on just one Si by +3.7 ± 0.4. Against the blank, whose HfO₂ itself opens about two bridges, they change by +0.2 ± 0.2 and −0.4 ± 0.4.\nThickness added to the stack with no layer: +2.54 ± 0.02 Å. The melt was held 2.47 Å taller, by an assumed 34.0 Å³ for each added cation with its oxygen, so this thickness mostly repeats an input.\nGap of the whole slab: 4.17 ± 0.04 eV, against 5.09 in the blank. It is r²SCAN's mean of 2.96 eV, plus the 1.20 eV that HSE06 adds in 4 of the cells.\nIn r²SCAN the highest filled state lies 92% on O, with 33% in the two unmelted outer layers. In r²SCAN the lowest empty state lies 87% on Ti, 9% on O, with 0% in the two unmelted outer layers. A state's shares are of its weight inside VASP's PAW spheres, and another division would give other shares.\nEnergy to take in a cation from Eu₂O₃ (space group 206, relaxed in r²SCAN in VASP) and TiO₂ (space group 136, relaxed in r²SCAN in VASP): +0.08 ± 0.03 eV. It includes what the fast quench leaves in the glass.\nThe learned potential is poor for open 4f shells, so it melted Y in place of Eu, and only the DFT relaxation tells the two apart. The undoped ones are our DFT code's.\nr²SCAN's root mean square force on the melted atoms was 0.30 eV/Å before it relaxed them. The largest force left in a cell has a median of 0.12 eV/Å, and is at most 1.93.", "run_times": ["melt and quench of 2 cells with the learned potential PET-MAD, 64 runs (167 atoms): 2,162 to 5,588 s each on 4 vCPUs (AMD EPYC, Intel Xeon).", "r²SCAN relaxation in VASP, 128 runs (167 atoms): 905 to 18,581 s each on 16 vCPUs (AMD EPYC, Intel Xeon).", "HSE06 single point in VASP, 4 runs (167 atoms): 1,545 to 2,309 s each on 16 vCPUs (AMD EPYC)."]}